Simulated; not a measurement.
{"material": "amorphous Sc₀.₇Zr₀.₃O₁.₆₅ on In₂AsP", "family": "amorphous insulators on silicon, germanium and other cubic channels", "design": {"channel": "In2AsP", "host": "Sc", "guest": "Zr", "share": 0.3, "nitrogen": 0}, "what": "one periodic stack of amorphous Sc₀.₇Zr₀.₃O₁.₆₅ and In₂AsP(001), with two interfaces", "formula": "In48Sc40Zr17As20O106P20", "method": "A stack is periodic, with two abrupt interfaces on In₂AsP(001), and has no native oxide, interlayer, hydrogen or fixed charge. Both of the channel's faces end in In. The insulator has just enough extra anions to take the electrons of the faces' cut bonds. The channel is an unstrained, ordered cell of eight atoms, and not a random alloy. The insulator was melted and quenched between the faces by the learned potential PET-MAD, with every mass set to 25 u, under restraints that keep the channel whole, its back bonds free of anions, the anions apart and the film unpolarised. Then r²SCAN relaxed it for up to about eight steps at one k-point, with the channel's inner planes held, and lined up the two sides by the potentials at their atoms. The insulator's edges are medians over 6 cells of the glass alone, which PET-MAD quenched and r²SCAN relaxed. They are from PBE0 with 1/ε∞ of exact exchange, in one snapshot of PET-MAD's zero-point and 300 K vibrations. The channel's edges are HSE06's at r²SCAN's lattice, with the valence edge raised as spin–orbit coupling raises r²SCAN's. The code is our DFT code, but for the channel's lattice and spin–orbit shift and the glass's ε∞, which are VASP's.", "check_against_measurements": {"summary": "This method failed its check, against internal photoemission from one group on 12 channels and photoemission from seven groups on silicon. Between channels, a change in the insulator's conduction edge over the channel's valence edge was 0.68 eV off (root mean square), where 0.5 was allowed and predicting no change gives 0.70. A change of insulator was 0.69 eV off for electrons, against 0.64, and 0.87 for holes, against 0.92. Without silica, both were about twice as far off as predicting no change. Against internal photoemission, the conduction edges of insulators other than silica lay 0.5 eV too low on silicon, on average, and 0.5 eV too high on germanium. Barriers for holes were 0.7 eV too high on average, and Al₂O₃'s and HfO₂'s on silicon 0.9 to 2.3 eV too high. Nine of the alloy channels weren't compared, SiGe among them. The channel's gap, which the barrier for electrons subtracts, is unchecked, as are the density, the permittivity and the bonds.", "properties": {}}, "caveats": ["The potential feels no long-range field, and it sets where the ions near the interface end up, and so the interface's dipole. Melting eight pairs again in r²SCAN moved their mean barriers by up to 0.7 eV, and the standard errors leave that out.", "A stack has a gap if r²SCAN gives it over 0.3 eV at its one k-point. The others are averaged in, and the mean is unsound if they are the majority.", "By our own rule, a cell is partly crystallised if its cations' strongest Bragg peak is over half a perfect crystal's. Glassy ones have 0.15 to 0.4 of it, and some lie between.", "The hybrid's gaps of these glasses can miss those of real films by about 2 eV either way. Silica's is 9.9 eV against a measured 8.9 (Afanas'ev and Stesmans, 2000)."], "this_stack": {"electron_barrier_ev": 2.797, "hole_barrier_ev": 2.284, "r2scan_gap_at_one_k_point_ev": 1.556}, "mean_of_all_stacks": {"electron_barrier_ev": 2.983, "hole_barrier_ev": 2.099, "percent_with_a_gap": 100.0}, "partly_crystallised": false, "strongest_bragg_peak_of_the_cations": 0.262, "mean_atom_of_the_channel_faces": {"bonds_to_insulator_anions": 2.188, "bonds_to_insulator_cations": 0.25, "bonds_along_the_face": 0.0, "share_with_under_four_bonds": 0.0}, "largest_force_left_ev_angstrom": 0.059, "quench_ps": 13.8, "structure_from_learned_potential": {"lattice_angstrom": [[12.012, 0.0, 0.0], [0.0, 12.012, 0.0], [0.0, 0.0, 33.026]], "sites_fractional": [["In", 0.05, 0.0013, 0.4716], ["In", 0.2399, 0.2522, 0.4604], ["In", 0.0513, 0.5352, 0.4544], ["In", 0.2737, 0.7621, 0.4469], ["In", 0.5266, 0.9956, 0.4645], ["In", 0.765, 0.2327, 0.4442], ["In", 0.5289, 0.5069, 0.4507], ["In", 0.7391, 0.7574, 0.4452], ["P", 0.133, 0.3794, 0.4099], ["As", 0.3835, 0.1275, 0.419], ["P", 0.1323, 0.8851, 0.4117], ["As", 0.3865, 0.6168, 0.4069], ["P", 0.6389, 0.3713, 0.4081], ["As", 0.9048, 0.1026, 0.4099], ["P", 0.6195, 0.8862, 0.4053], ["As", 0.8875, 0.6278, 0.4116], ["In", 0.0068, 0.2505, 0.3647], ["In", 0.2544, 0.0108, 0.3661], ["In", 0.0087, 0.7575, 0.3644], ["In", 0.2475, 0.4992, 0.3621], ["In", 0.5026, 0.2481, 0.3658], ["In", 0.7534, 0.0066, 0.3636], ["In", 0.5072, 0.7528, 0.3621], ["In", 0.7547, 0.5054, 0.3636], ["P", 0.125, 0.125, 0.3182], ["As", 0.375, 0.375, 0.3182], ["P", 0.125, 0.625, 0.3182], ["As", 0.375, 0.875, 0.3182], ["P", 0.625, 0.125, 0.3182], ["As", 0.875, 0.375, 0.3182], ["P", 0.625, 0.625, 0.3182], ["As", 0.875, 0.875, 0.3182], ["In", 0.004, 0.0, 0.2728], ["In", 0.246, 0.25, 0.2728], ["In", 0.004, 0.5, 0.2728], ["In", 0.246, 0.75, 0.2728], ["In", 0.504, 0.0, 0.2728], ["In", 0.746, 0.25, 0.2728], ["In", 0.504, 0.5, 0.2728], ["In", 0.746, 0.75, 0.2728], ["P", 0.125, 0.375, 0.2273], ["As", 0.375, 0.125, 0.2273], ["P", 0.125, 0.875, 0.2273], ["As", 0.375, 0.625, 0.2273], ["P", 0.625, 0.375, 0.2273], ["As", 0.875, 0.125, 0.2273], ["P", 0.625, 0.875, 0.2273], ["As", 0.875, 0.625, 0.2273], ["In", 0.004, 0.25, 0.1818], ["In", 0.246, 0.0, 0.1818], ["In", 0.004, 0.75, 0.1818], ["In", 0.246, 0.5, 0.1818], ["In", 0.504, 0.25, 0.1818], ["In", 0.746, 0.0, 0.1818], ["In", 0.504, 0.75, 0.1818], ["In", 0.746, 0.5, 0.1818], ["P", 0.125, 0.125, 0.1364], ["As", 0.375, 0.375, 0.1364], ["P", 0.125, 0.625, 0.1364], ["As", 0.375, 0.875, 0.1364], ["P", 0.625, 0.125, 0.1364], ["As", 0.875, 0.375, 0.1364], ["P", 0.625, 0.625, 0.1364], ["As", 0.875, 0.875, 0.1364], ["In", 0.9924, 0.0117, 0.089], ["In", 0.2437, 0.2545, 0.0886], ["In", 0.0088, 0.4952, 0.0902], ["In", 0.2438, 0.7511, 0.0903], ["In", 0.5016, 0.0049, 0.0896], ["In", 0.7459, 0.2491, 0.0882], ["In", 0.4981, 0.5064, 0.0919], ["In", 0.7419, 0.7549, 0.0929], ["P", 0.127, 0.3814, 0.0396], ["As", 0.3841, 0.1416, 0.0407], ["P", 0.1163, 0.879, 0.0466], ["As", 0.3696, 0.6249, 0.0443], ["P", 0.6249, 0.3878, 0.0468], ["As", 0.8744, 0.1386, 0.0353], ["P", 0.6263, 0.8781, 0.0464], ["As", 0.8729, 0.6265, 0.0505], ["In", 0.0213, 0.2639, 0.9856], ["In", 0.2257, 0.0265, 0.0076], ["In", 0.976, 0.7661, 0.0045], ["In", 0.2486, 0.5087, 0.9898], ["In", 0.4846, 0.312, 0.9969], ["In", 0.7475, 0.9895, 0.9962], ["In", 0.5254, 0.7317, 0.0032], ["In", 0.7341, 0.528, 0.0023], ["O", 0.7094, 0.7297, 0.5559], ["O", 0.5869, 0.3272, 0.9432], ["O", 0.2477, 0.5922, 0.7279], ["Sc", 0.019, 0.602, 0.6233], ["Sc", 0.6479, 0.5848, 0.5259], ["Zr", 0.359, 0.485, 0.7538], ["O", 0.0472, 0.4478, 0.6437], ["O", 0.5757, 0.7641, 0.8763], ["O", 0.7364, 0.1615, 0.5603], ["O", 0.7821, 0.4908, 0.5185], ["Sc", 0.323, 0.9026, 0.5304], ["Sc", 0.2414, 0.7377, 0.694], ["O", 0.3592, 0.7166, 0.6453], ["Sc", 0.1941, 0.4452, 0.5461], ["O", 0.4461, 0.8409, 0.5752], ["O", 0.9122, 0.3643, 0.57], ["Zr", 0.3289, 0.814, 0.9316], ["O", 0.8996, 0.8426, 0.8428], ["O", 0.982, 0.1432, 0.5727], ["O", 0.5813, 0.0589, 0.8667], ["Sc", 0.7079, 0.3394, 0.6403], ["O", 0.8546, 0.2577, 0.4984], ["O", 0.7007, 0.3098, 0.7017], ["Sc", 0.13, 0.0289, 0.664], ["Sc", 0.6819, 0.9623, 0.7413], ["Sc", 0.9466, 0.1578, 0.7833], ["O", 0.209, 0.0031, 0.865], ["O", 0.2157, 0.4411, 0.798], ["Sc", 0.6529, 0.4576, 0.7218], ["O", 0.5212, 0.2979, 0.8655], ["O", 0.4465, 0.201, 0.7031], ["O", 0.3921, 0.7625, 0.7226], ["Zr", 0.2598, 0.2819, 0.8133], ["O", 0.5389, 0.6001, 0.58], ["Sc", 0.7827, 0.5364, 0.8269], ["O", 0.3576, 0.0554, 0.5543], ["Zr", 0.8868, 0.8093, 0.9149], ["O", 0.402, 0.922, 0.8845], ["O", 0.7801, 0.8663, 0.492], ["O", 0.127, 0.2325, 0.7815], ["O", 0.5265, 0.0106, 0.7533], ["O", 0.8695, 0.6602, 0.8784], ["O", 0.3851, 0.8764, 0.477], ["Sc", 0.375, 0.9779, 0.6125], ["Sc", 0.5728, 0.1367, 0.572], ["O", 0.7843, 0.1019, 0.7611], ["O", 0.1049, 0.1622, 0.4881], ["O", 0.7409, 0.8764, 0.8996], ["O", 0.1373, 0.3059, 0.5718], ["Zr", 0.5118, 0.6336, 0.8477], ["Sc", 0.3229, 0.2223, 0.5663], ["Sc", 0.7668, 0.336, 0.5438], ["O", 0.6275, 0.6444, 0.471], ["O", 0.9676, 0.6806, 0.9485], ["O", 0.9762, 0.323, 0.9282], ["Zr", 0.0183, 0.965, 0.8434], ["Sc", 0.7244, 0.8042, 0.8424], ["O", 0.2877, 0.6607, 0.9531], ["O", 0.2678, 0.7383, 0.8812], ["Sc", 0.3698, 0.0863, 0.8705], ["O", 0.3337, 0.5244, 0.5671], ["O", 0.3528, 0.3442, 0.6139], ["O", 0.9402, 0.5718, 0.8004], ["O", 0.1118, 0.653, 0.6685], ["O", 0.2003, 0.975, 0.6113], ["O", 0.0479, 0.4361, 0.508], ["Sc", 0.0005, 0.6919, 0.8369], ["Zr", 0.8607, 0.8075, 0.5414], ["O", 0.0188, 0.9108, 0.9062], ["Sc", 0.5443, 0.0979, 0.6652], ["O", 0.3598, 0.39, 0.9641], ["O", 0.3754, 0.1332, 0.629], ["O", 0.0795, 0.5752, 0.8701], ["O", 0.5308, 0.4676, 0.5118], ["Zr", 0.9674, 0.5233, 0.9177], ["O", 0.603, 0.2162, 0.6279], ["O", 0.8609, 0.8705, 0.9738], ["Zr", 0.505, 0.794, 0.6782], ["O", 0.939, 0.975, 0.5217], ["O", 0.6408, 0.0437, 0.9494], ["Sc", 0.714, 0.41, 0.9087], ["Sc", 0.8004, 0.1776, 0.7055], ["O", 0.0092, 0.8181, 0.5762], ["Sc", 0.1836, 0.9821, 0.7528], ["O", 0.9453, 0.6819, 0.5153], ["Sc", 0.1247, 0.0369, 0.9194], ["O", 0.1612, 0.6553, 0.4798], ["O", 0.1438, 0.2193, 0.654], ["O", 0.482, 0.8357, 0.9544], ["O", 0.2853, 0.3263, 0.5151], ["Sc", 0.6948, 0.6035, 0.6154], ["O", 0.6751, 0.6634, 0.8165], ["O", 0.6889, 0.9262, 0.8029], ["O", 0.0911, 0.5823, 0.5689], ["O", 0.5947, 0.9815, 0.5294], ["O", 0.8654, 0.0999, 0.8362], ["O", 0.6351, 0.4881, 0.8609], ["O", 0.2089, 0.1081, 0.7144], ["O", 0.9517, 0.3059, 0.8177], ["Sc", 0.4807, 0.4263, 0.5682], ["Zr", 0.6188, 0.8687, 0.5799], ["O", 0.2787, 0.2706, 0.8719], ["O", 0.4219, 0.7475, 0.8155], ["O", 0.4463, 0.9424, 0.6685], ["O", 0.4055, 0.3267, 0.7806], ["Zr", 0.3847, 0.6746, 0.5872], ["O", 0.2549, 0.3709, 0.7074], ["O", 0.7801, 0.9407, 0.5772], ["O", 0.4283, 0.1656, 0.9198], ["Sc", 0.041, 0.4363, 0.793], ["O", 0.8632, 0.6034, 0.599], ["Sc", 0.1121, 0.7262, 0.5339], ["O", 0.9853, 0.0097, 0.6319], ["Zr", 0.4659, 0.1623, 0.7637], ["O", 0.6971, 0.0516, 0.6873], ["Sc", 0.1123, 0.2538, 0.7212], ["O", 0.0306, 0.1258, 0.881], ["O", 0.6007, 0.2158, 0.7927], ["O", 0.6627, 0.4215, 0.5868], ["O", 0.0434, 0.0197, 0.7859], ["O", 0.62, 0.76, 0.6321], ["O", 0.3885, 0.5184, 0.8823], ["O", 0.1632, 0.8912, 0.7016], ["O", 0.1285, 0.5018, 0.9418], ["O", 0.1197, 0.1261, 0.9715], ["O", 0.9622, 0.185, 0.7219], ["O", 0.3565, 0.1327, 0.8089], ["Sc", 0.2782, 0.8539, 0.838], ["Zr", 0.3187, 0.261, 0.6635], ["Sc", 0.8475, 0.0946, 0.6067], ["Sc", 0.4002, 0.3514, 0.9043], ["O", 0.7481, 0.2441, 0.8907], ["Sc", 0.1354, 0.4982, 0.6962], ["O", 0.8158, 0.4816, 0.9496], ["O", 0.3114, 0.9178, 0.7813], ["O", 0.2707, 0.7467, 0.551], ["Sc", 0.9278, 0.5279, 0.5443], ["Sc", 0.7598, 0.0328, 0.5149], ["O", 0.0413, 0.4158, 0.7341], ["Zr", 0.0589, 0.9786, 0.574], ["Sc", 0.0088, 0.2623, 0.5254], ["Zr", 0.5971, 0.172, 0.913], ["O", 0.6698, 0.1058, 0.4711], ["O", 0.4698, 0.5215, 0.8005], ["Zr", 0.9153, 0.2517, 0.8749], ["O", 0.5627, 0.0058, 0.6103], ["O", 0.8501, 0.2327, 0.6417], ["O", 0.86, 0.4347, 0.8739], ["O", 0.696, 0.5096, 0.6643], ["Zr", 0.5623, 0.3794, 0.8153], ["O", 0.1536, 0.9169, 0.5217], ["O", 0.6989, 0.4407, 0.7827], ["O", 0.6052, 0.8188, 0.7255], ["O", 0.621, 0.622, 0.9735], ["Sc", 0.0228, 0.2973, 0.6176], ["Sc", 0.7041, 0.0864, 0.8205], ["O", 0.2359, 0.9357, 0.9533], ["Sc", 0.235, 0.583, 0.8996], ["O", 0.48, 0.261, 0.5534], ["Sc", 0.5714, 0.9094, 0.9077], ["Sc", 0.458, 0.8442, 0.7686], ["O", 0.1121, 0.824, 0.8249], ["O", 0.4916, 0.4751, 0.7188]]}, "structure_after_r2scan": {"lattice_angstrom": [[12.012, 0.0, 0.0], [0.0, 12.012, 0.0], [0.0, 0.0, 33.026]], "sites_fractional": [["In", 0.0426, 0.9912, 0.4726], ["In", 0.2306, 0.2439, 0.4616], ["In", 0.0424, 0.5258, 0.4556], ["In", 0.2637, 0.7528, 0.4473], ["In", 0.5184, 0.9851, 0.4655], ["In", 0.7572, 0.2223, 0.4444], ["In", 0.5219, 0.4971, 0.45], ["In", 0.7294, 0.7495, 0.4445], ["P", 0.1286, 0.3739, 0.4105], ["As", 0.3786, 0.1224, 0.4202], ["P", 0.1269, 0.8798, 0.4118], ["As", 0.3807, 0.6115, 0.4073], ["P", 0.6358, 0.3649, 0.4077], ["As", 0.9016, 0.0973, 0.4099], ["P", 0.6132, 0.8821, 0.405], ["As", 0.8823, 0.6229, 0.4121], ["In", 0.0025, 0.2468, 0.3649], ["In", 0.2513, 0.0071, 0.3668], ["In", 0.0042, 0.7525, 0.3649], ["In", 0.2428, 0.4948, 0.3625], ["In", 0.4981, 0.2434, 0.366], ["In", 0.7496, 0.0027, 0.3639], ["In", 0.5018, 0.7476, 0.3623], ["In", 0.7514, 0.5019, 0.3638], ["P", 0.125, 0.125, 0.3182], ["As", 0.375, 0.375, 0.3182], ["P", 0.125, 0.625, 0.3182], ["As", 0.375, 0.875, 0.3182], ["P", 0.625, 0.125, 0.3182], ["As", 0.875, 0.375, 0.3182], ["P", 0.625, 0.625, 0.3182], ["As", 0.875, 0.875, 0.3182], ["In", 0.004, 0.0, 0.2728], ["In", 0.246, 0.25, 0.2728], ["In", 0.004, 0.5, 0.2728], ["In", 0.246, 0.75, 0.2728], ["In", 0.504, 0.0, 0.2728], ["In", 0.746, 0.25, 0.2728], ["In", 0.504, 0.5, 0.2728], ["In", 0.746, 0.75, 0.2728], ["P", 0.125, 0.375, 0.2273], ["As", 0.375, 0.125, 0.2273], ["P", 0.125, 0.875, 0.2273], ["As", 0.375, 0.625, 0.2273], ["P", 0.625, 0.375, 0.2273], ["As", 0.875, 0.125, 0.2273], ["P", 0.625, 0.875, 0.2273], ["As", 0.875, 0.625, 0.2273], ["In", 0.004, 0.25, 0.1818], ["In", 0.246, 0.0, 0.1818], ["In", 0.004, 0.75, 0.1818], ["In", 0.246, 0.5, 0.1818], ["In", 0.504, 0.25, 0.1818], ["In", 0.746, 0.0, 0.1818], ["In", 0.504, 0.75, 0.1818], ["In", 0.746, 0.5, 0.1818], ["P", 0.125, 0.125, 0.1364], ["As", 0.375, 0.375, 0.1364], ["P", 0.125, 0.625, 0.1364], ["As", 0.375, 0.875, 0.1364], ["P", 0.625, 0.125, 0.1364], ["As", 0.875, 0.375, 0.1364], ["P", 0.625, 0.625, 0.1364], ["As", 0.875, 0.875, 0.1364], ["In", 0.9921, 0.0108, 0.0884], ["In", 0.2438, 0.2528, 0.0886], ["In", 0.0086, 0.4948, 0.0908], ["In", 0.2442, 0.7508, 0.0903], ["In", 0.5005, 0.005, 0.0896], ["In", 0.7467, 0.2471, 0.088], ["In", 0.498, 0.5065, 0.0918], ["In", 0.742, 0.7545, 0.0928], ["P", 0.1228, 0.3781, 0.0405], ["As", 0.3821, 0.1389, 0.0404], ["P", 0.1161, 0.8772, 0.0462], ["As", 0.3661, 0.6214, 0.0444], ["P", 0.6231, 0.3845, 0.0472], ["As", 0.8722, 0.1355, 0.0345], ["P", 0.623, 0.8758, 0.0467], ["As", 0.8739, 0.6256, 0.0511], ["In", 0.0174, 0.2634, 0.9852], ["In", 0.2227, 0.0262, 0.0063], ["In", 0.976, 0.7627, 0.0039], ["In", 0.2401, 0.5045, 0.9907], ["In", 0.4773, 0.311, 0.9984], ["In", 0.7447, 0.9831, 0.996], ["In", 0.5212, 0.7287, 0.0041], ["In", 0.7328, 0.527, 0.0044], ["O", 0.6995, 0.718, 0.5552], ["O", 0.5667, 0.3216, 0.943], ["O", 0.2342, 0.5745, 0.7284], ["Sc", 0.005, 0.5808, 0.6246], ["Sc", 0.6372, 0.5746, 0.5252], ["Zr", 0.344, 0.4679, 0.7554], ["O", 0.0352, 0.4273, 0.6446], ["O", 0.5653, 0.7505, 0.8767], ["O", 0.7248, 0.1483, 0.5617], ["O", 0.7696, 0.4764, 0.5195], ["Sc", 0.3121, 0.8896, 0.5305], ["Sc", 0.2285, 0.7184, 0.6939], ["O", 0.3458, 0.7015, 0.6447], ["Sc", 0.1814, 0.4305, 0.5484], ["O", 0.435, 0.827, 0.5746], ["O", 0.9008, 0.3492, 0.5706], ["Zr", 0.3174, 0.8065, 0.9325], ["O", 0.8952, 0.8289, 0.8458], ["O", 0.9694, 0.1283, 0.5739], ["O", 0.5656, 0.0492, 0.8683], ["Sc", 0.6939, 0.322, 0.6412], ["O", 0.8427, 0.2416, 0.4998], ["O", 0.6844, 0.2916, 0.7023], ["Sc", 0.1165, 0.0081, 0.666], ["Sc", 0.6726, 0.9431, 0.7418], ["Sc", 0.9281, 0.146, 0.7866], ["O", 0.1962, 0.9875, 0.8654], ["O", 0.2063, 0.4259, 0.7997], ["Sc", 0.6374, 0.4393, 0.7222], ["O", 0.5085, 0.2809, 0.8659], ["O", 0.4288, 0.1807, 0.7033], ["O", 0.3793, 0.7446, 0.7223], ["Zr", 0.247, 0.2655, 0.816], ["O", 0.528, 0.5854, 0.579], ["Sc", 0.7699, 0.5167, 0.8262], ["O", 0.3466, 0.0414, 0.5546], ["Zr", 0.8805, 0.7992, 0.9153], ["O", 0.3926, 0.9098, 0.8847], ["O", 0.7682, 0.8581, 0.4914], ["O", 0.1135, 0.2198, 0.7841], ["O", 0.5196, 0.9963, 0.7568], ["O", 0.8643, 0.6472, 0.8802], ["O", 0.3761, 0.8663, 0.4772], ["Sc", 0.3622, 0.9635, 0.6128], ["Sc", 0.5604, 0.1218, 0.5723], ["O", 0.7696, 0.0823, 0.7615], ["O", 0.0969, 0.1523, 0.4893], ["O", 0.7314, 0.8611, 0.9008], ["O", 0.124, 0.2892, 0.5729], ["Zr", 0.503, 0.6176, 0.8486], ["Sc", 0.3113, 0.2072, 0.5669], ["Sc", 0.7546, 0.3218, 0.5448], ["O", 0.6193, 0.6351, 0.4703], ["O", 0.963, 0.6729, 0.9492], ["O", 0.97, 0.318, 0.928], ["Zr", 0.0224, 0.9434, 0.8448], ["Sc", 0.7166, 0.7875, 0.8436], ["O", 0.2755, 0.6545, 0.9547], ["O", 0.2582, 0.7273, 0.8823], ["Sc", 0.3674, 0.076, 0.8723], ["O", 0.3226, 0.5115, 0.5666], ["O", 0.3377, 0.3313, 0.6135], ["O", 0.928, 0.557, 0.8015], ["O", 0.0985, 0.634, 0.6689], ["O", 0.188, 0.9584, 0.6124], ["O", 0.0373, 0.4238, 0.5088], ["Sc", 0.9906, 0.6748, 0.8375], ["Zr", 0.8491, 0.7981, 0.5403], ["O", 0.012, 0.9029, 0.9086], ["Sc", 0.5318, 0.0815, 0.6658], ["O", 0.349, 0.3833, 0.9661], ["O", 0.3607, 0.1191, 0.6285], ["O", 0.0715, 0.5605, 0.8703], ["O", 0.5216, 0.4559, 0.5109], ["Zr", 0.9583, 0.5131, 0.9186], ["O", 0.5887, 0.2002, 0.6286], ["O", 0.856, 0.8627, 0.9745], ["Zr", 0.4906, 0.7786, 0.6778], ["O", 0.9285, 0.964, 0.5216], ["O", 0.6342, 0.0329, 0.95], ["Sc", 0.7025, 0.4047, 0.9116], ["Sc", 0.7864, 0.1614, 0.7068], ["O", 0.996, 0.8062, 0.5759], ["Sc", 0.1624, 0.9556, 0.7552], ["O", 0.9331, 0.6688, 0.5158], ["Sc", 0.1137, 0.0351, 0.919], ["O", 0.1495, 0.6483, 0.48], ["O", 0.1328, 0.1996, 0.6557], ["O", 0.4715, 0.8272, 0.955], ["O", 0.2738, 0.3152, 0.5167], ["Sc", 0.6812, 0.5838, 0.6157], ["O", 0.6663, 0.6468, 0.8179], ["O", 0.6813, 0.9065, 0.8035], ["O", 0.0784, 0.5681, 0.5702], ["O", 0.5846, 0.971, 0.5297], ["O", 0.8293, 0.1138, 0.8378], ["O", 0.6209, 0.4726, 0.8614], ["O", 0.183, 0.0832, 0.7181], ["O", 0.9394, 0.2986, 0.819], ["Sc", 0.4685, 0.413, 0.5667], ["Zr", 0.6073, 0.8542, 0.5801], ["O", 0.2694, 0.2565, 0.8745], ["O", 0.4141, 0.7356, 0.8159], ["O", 0.4317, 0.9279, 0.6688], ["O", 0.3902, 0.3096, 0.7816], ["Zr", 0.3734, 0.6611, 0.5868], ["O", 0.2411, 0.3524, 0.7082], ["O", 0.7684, 0.9273, 0.5774], ["O", 0.4193, 0.1535, 0.9225], ["Sc", 0.0322, 0.4221, 0.7941], ["O", 0.8491, 0.5825, 0.6001], ["Sc", 0.0998, 0.7134, 0.535], ["O", 0.9725, 0.9934, 0.6328], ["Zr", 0.4479, 0.1449, 0.7641], ["O", 0.6836, 0.0345, 0.6879], ["Sc", 0.0987, 0.2351, 0.7237], ["O", 0.0137, 0.1131, 0.8789], ["O", 0.5833, 0.202, 0.7921], ["O", 0.6499, 0.4055, 0.5877], ["O", 0.0228, 0.0058, 0.7881], ["O", 0.6056, 0.7439, 0.6315], ["O", 0.38, 0.5072, 0.8843], ["O", 0.1473, 0.8691, 0.7027], ["O", 0.1189, 0.4932, 0.9433], ["O", 0.1145, 0.125, 0.9712], ["O", 0.9447, 0.1763, 0.7253], ["O", 0.3438, 0.1179, 0.8111], ["Sc", 0.2765, 0.8403, 0.8386], ["Zr", 0.3054, 0.2478, 0.6632], ["Sc", 0.8342, 0.0784, 0.6077], ["Sc", 0.3927, 0.3399, 0.9069], ["O", 0.7386, 0.2407, 0.8999], ["Sc", 0.1235, 0.4792, 0.6967], ["O", 0.8088, 0.4738, 0.9517], ["O", 0.3008, 0.9048, 0.781], ["O", 0.2591, 0.7334, 0.5508], ["Sc", 0.9152, 0.5142, 0.5448], ["Sc", 0.7504, 0.0247, 0.5151], ["O", 0.0303, 0.4004, 0.7353], ["Zr", 0.0474, 0.9659, 0.5751], ["Sc", 0.9973, 0.2493, 0.5264], ["Zr", 0.5884, 0.1623, 0.9147], ["O", 0.6602, 0.0976, 0.4716], ["O", 0.4552, 0.5069, 0.8015], ["Zr", 0.8989, 0.2438, 0.8758], ["O", 0.5499, 0.9904, 0.6107], ["O", 0.8368, 0.2156, 0.6428], ["O", 0.8447, 0.4248, 0.8753], ["O", 0.6801, 0.4923, 0.665], ["Zr", 0.5466, 0.3631, 0.8157], ["O", 0.1426, 0.9054, 0.5223], ["O", 0.6834, 0.4238, 0.7831], ["O", 0.5905, 0.8036, 0.725], ["O", 0.6188, 0.6193, 0.9752], ["Sc", 0.0106, 0.2775, 0.6189], ["Sc", 0.6817, 0.0713, 0.8185], ["O", 0.228, 0.9333, 0.9527], ["Sc", 0.2251, 0.5726, 0.9006], ["O", 0.4684, 0.2467, 0.5537], ["Sc", 0.563, 0.8963, 0.9081], ["Sc", 0.4461, 0.8292, 0.7679], ["O", 0.1081, 0.8077, 0.8236], ["O", 0.4767, 0.454, 0.7201]]}, "definitions": "The barrier for holes is the channel's valence edge less the insulator's, and that for electrons is the insulator's conduction edge less the channel's. By our own rule, the glass's valence edge passes over one filled level for every 20 anions, which in oxides usually puts it 0.2 to 0.7 eV under the highest, and with nitrogen can put it further. Its conduction edge passes over up to as many empty levels that are spread over fewer than ten atoms.", "run_times": ["r²SCAN and HSE06 on the channel's crystal in our DFT code (8 atoms): 118 s on 16 vCPUs (AMD EPYC).", "melt, quench and vibrations of the glass with PET-MAD, 6 runs (106 atoms): 1,448 to 1,593 s each on 4 vCPUs (AMD EPYC, Intel Xeon).", "r²SCAN relaxation of the glass in our DFT code, 6 runs (106 atoms): 140 to 406 s each on 16 vCPUs (AMD EPYC, Intel Xeon).", "levels of the glass in our DFT code, once with HSE06 and twice with dielectric-dependent PBE0, 6 runs (106 atoms): 230 to 471 s each on 16 vCPUs (AMD EPYC, Intel Xeon).", "melt and quench of the insulator on the channel with PET-MAD, 10 runs (251 atoms): 441 to 1,296 s each on 16 vCPUs (AMD EPYC, Intel Xeon).", "r²SCAN relaxation of the stack in our DFT code, 10 runs (251 atoms): 242 to 664 s each on 16 vCPUs (AMD EPYC, Intel Xeon)."]}